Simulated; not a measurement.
{"material": "amorphous SiO₂/largely crystalline HfO₂ with an oxide layer of Ga, at 10.9×10¹⁴ cations/cm²", "family": "thinner and thicker dipole layers between amorphous silica and largely crystalline hafnia", "design": {"dopant": "Ga", "codopant": null, "share": 50, "cations": 12}, "added_cations_1e14_per_cm2": {"Ga": 10.88}, "method": "Learned potentials made this structure. NEP89 quenched the two films, and PET-MAD relaxed them, and then, with every mass set to 25 u, melted the middle of the stack at 5000 K, held it at 3200 K for 4.5 ps, cooled it to 1400 K in 9 ps and then to 100 K, and relaxed it. r²SCAN at 500 eV (PAW, Γ point, dipole correction) then relaxed it for up to 12 steps, towards 0.12 eV/Å. Atoms tagged 0 stayed where the potentials put them, and those tagged 2 moved as one body. The undoped stacks' and crystalline oxides' values were calculated beforehand in the DFT code, with the same PAW files. A threshold shift is the vacuum step of a blank, which is the same stack with a layer of HfO₂, less this stack's. The blank's layer has as many cations as this one. What HSE06 adds to the blank is taken from a blank with eight. No cell was tested for whether bonds still join the silica to the hafnia.", "check_against_measurements": "At this dose the method failed its check. With La, Al and Y, mean shifts from the blank were 0.37 V off, where predicting no shift gives 0.29, though the three came out in the measured order. From the stack with no layer, which wasn't the check's zero, they were 0.20 V off. The measured values were interpolated or scaled from other doses, and the other elements and quantities are unchecked at this one. No measured shift was compared for Ga.", "limits": "There is no silicon channel, gate metal or fixed charge, and the layer was put at the interface by hand. The potentials have no explicit long-range electrostatics. PET-MAD's energies favour large dipoles more than r²SCAN's do, so it probably exaggerates differences between layers. The slab's free faces can set its gap. The melt's height is fixed by an assumed volume for each oxide, which the added thickness mostly repeats.", "note": "This is one small glass. Its step scatters from glass to glass by 0.6 to 1.2 V, depending on the layer, so only the mean of many is a prediction. A state's shares are as the DFT code divides it among the atoms, and another division would give other shares.", "zero_of_the_shifts": "The blank only adds HfO₂ to HfO₂, which should shift nothing, yet its vacuum step lies 0.41 ± 0.05 V from that of the stack with no layer, for an unknown cause. So the zero of these shifts is unsure by about that much, and those from the blank were mostly more negative than the measured ones.", "threshold_shift_of_all_cells_V": {"mean": 0.132, "standard_error": 0.076, "cells": 128, "mean_from_the_stack_with_no_layer": 0.542}, "r2SCAN": {"vacuum_step_hafnia_less_silica_eV": -0.869, "slab_gap_eV": 3.579, "highest_filled_state_shares": {"O": 0.95, "Si": 0.0, "Hf": 0.04, "Ga": 0.01}, "lowest_empty_state_shares": {"O": 0.58, "Si": 0.04, "Hf": 0.09, "Ga": 0.3}, "threshold_shift_V": -0.858, "largest_force_left_eV_per_angstrom": 0.086, "dopants": {"Ga": {"effective_coordination_number": 4.09, "oxygen_bond_angstrom": 1.871, "share_of_its_oxygens_on_Si": 0.26, "share_of_its_oxygens_on_Hf": 0.68}}, "Si_O_Si_bridges": 43, "oxygens_on_one_Si": 10, "O_O_bonds": 0}, "structure_from_the_learned_potentials": {"cell_angstrom": [10.5, 10.5, 30.0], "elements": "O O O Si O Si Si Si Si O O O Si O O Si O O Si O Si O O Si O Si O Si O Si O O O O O Si O O Si O Si O O O O O O Si O O O O O O O Si O Si Si Si Si O Si O O O O O Si O O O O Hf O Hf Hf O O O O O O O O O Hf Hf O O O Hf O Hf O O O O Hf O Hf O O O Hf O Hf Hf O O O O Hf Hf Hf O Hf Hf O Hf O O O Hf Hf Hf O O O Hf O Hf O O O O O O O O Hf O O O O O Ga O Ga O O O O Ga O O Ga O O O Ga O O Ga Ga Ga O O O Ga Ga Ga O Ga", "tags": "101001111001011111000011000010001111110101010010000100011110101101010100221221221222211121211122222122112111212212211112111122121221112121111222111111111111111111111111111111", "positions_angstrom": [[2.772, 5.382, 10.424], [8.64, 5.703, 7.778], [2.33, 9.813, 9.318], [5.654, 4.928, 6.968], [6.681, 10.021, 9.078], [5.959, 0.932, 9.357], [5.198, 4.639, 12.6], [0.838, 7.704, 12.316], [1.589, 4.82, 9.504], [6.353, 4.644, 8.415], [8.553, 8.902, 7.66], [2.878, 0.199, 11.89], [1.719, 0.686, 8.759], [7.75, 1.769, 13.215], [9.727, 7.825, 12.146], [10.095, 0.858, 10.699], [4.552, 0.633, 10.08], [0.125, 0.48, 12.283], [2.967, 1.622, 6.19], [2.766, 3.223, 5.879], [8.082, 9.222, 9.157], [2.188, 3.916, 8.248], [7.885, 8.123, 10.34], [1.637, 0.041, 12.862], [8.873, 7.211, 5.631], [7.969, 4.474, 8.625], [9.904, 9.843, 5.619], [2.728, 4.519, 6.833], [1.004, 6.331, 13.114], [0.227, 0.651, 6.16], [0.451, 7.987, 7.001], [4.494, 1.259, 5.697], [9.275, 2.209, 10.926], [9.273, 10.237, 9.871], [8.45, 4.525, 10.161], [2.62, 8.288, 9.642], [1.011, 1.348, 10.046], [7.162, 7.57, 12.94], [8.563, 2.838, 6.237], [5.218, 9.325, 11.939], [8.208, 5.837, 6.207], [6.768, 1.793, 10.504], [2.876, 1.287, 7.784], [6.506, 3.67, 12.416], [8.455, 3.114, 7.851], [5.592, 3.574, 6.103], [1.382, 8.991, 13.231], [9.53, 8.482, 6.447], [0.432, 0.506, 7.776], [6.58, 5.996, 6.16], [1.726, 0.815, 5.498], [1.512, 7.882, 10.814], [4.114, 5.325, 7.094], [0.811, 6.047, 8.787], [7.326, 1.817, 5.822], [8.22, 8.37, 11.94], [3.576, 7.006, 12.551], [4.473, 0.172, 11.637], [3.844, 6.402, 11.075], [1.43, 6.865, 7.535], [6.579, 2.062, 12.107], [1.761, 5.754, 6.384], [9.574, 3.788, 11.08], [0.55, 4.092, 10.501], [8.563, 4.352, 5.552], [5.199, 5.52, 11.228], [5.712, 1.647, 7.936], [4.048, 7.733, 10.164], [5.797, 2.002, 6.365], [8.219, 9.884, 12.494], [2.737, 7.598, 8.165], [9.898, 2.016, 5.856], [8.215, 2.916, 22.689], [9.689, 9.915, 24.073], [9.161, 1.012, 20.823], [9.691, 2.915, 24.073], [1.852, 8.165, 22.97], [5.233, 8.361, 17.268], [0.485, 4.663, 24.441], [2.965, 6.415, 22.686], [2.944, 3.227, 18.484], [5.686, 6.417, 22.492], [8.544, 1.167, 24.502], [3.293, 4.665, 24.5], [8.213, 6.418, 22.69], [9.214, 2.094, 15.121], [2.338, 4.019, 16.792], [8.845, 6.09, 17.351], [0.484, 8.166, 24.444], [4.354, 5.464, 16.658], [5.685, 9.916, 22.492], [1.916, 2.956, 20.064], [4.81, 4.828, 20.079], [0.764, 7.519, 19.057], [0.438, 2.915, 22.485], [5.733, 1.165, 24.449], [2.967, 2.916, 22.685], [8.544, 8.168, 24.502], [4.439, 2.914, 24.076], [5.821, 2.944, 17.855], [7.102, 1.167, 22.977], [3.292, 1.166, 24.499], [0.078, 3.049, 19.383], [8.276, 8.33, 17.787], [7.104, 4.666, 22.976], [1.631, 4.06, 14.666], [3.493, 6.314, 20.536], [6.608, 8.271, 18.983], [0.436, 9.914, 22.486], [7.915, 4.792, 20.827], [0.436, 6.416, 22.487], [8.545, 4.668, 24.501], [0.051, 10.211, 20.455], [7.1, 8.167, 22.979], [1.854, 4.664, 22.97], [8.888, 1.298, 17.734], [7.018, 1.263, 18.272], [9.812, 2.959, 16.921], [2.074, 4.76, 20.885], [4.436, 9.915, 24.076], [9.764, 6.147, 19.274], [2.051, 7.866, 20.733], [2.535, 6.46, 18.548], [6.483, 4.388, 19.218], [1.853, 1.166, 22.97], [9.689, 6.416, 24.073], [9.954, 8.288, 20.581], [5.734, 4.665, 24.446], [9.478, 4.126, 12.689], [4.437, 6.414, 24.076], [5.688, 2.915, 22.491], [9.072, 0.296, 14.094], [4.771, 7.449, 19.528], [7.018, 6.175, 18.464], [3.291, 8.165, 24.498], [1.662, 1.062, 20.792], [0.484, 1.166, 24.441], [0.443, 9.53, 18.531], [3.722, 2.789, 15.595], [6.452, 10.217, 19.227], [9.039, 2.969, 20.615], [2.964, 9.916, 22.686], [8.213, 9.916, 22.689], [5.732, 8.165, 24.451], [8.396, 4.123, 17.825], [5.92, 0.706, 16.426], [1.69, 0.596, 15.936], [3.055, 10.017, 16.233], [8.213, 3.432, 14.202], [6.572, 3.637, 15.235], [5.2, 1.328, 12.556], [10.493, 7.38, 17.033], [5.434, 5.7, 13.814], [0.185, 4.995, 13.984], [9.302, 4.701, 15.22], [1.949, 1.165, 14.032], [4.802, 9.717, 16.1], [8.31, 9.38, 15.251], [7.32, 7.867, 20.819], [5.435, 8.632, 14.679], [2.866, 2.911, 13.952], [0.072, 10.243, 15.606], [3.874, 3.722, 12.719], [5.866, 5.37, 15.557], [4.156, 6.965, 17.763], [5.12, 7.867, 13.016], [7.322, 6.496, 15.817], [0.533, 4.649, 17.171], [1.246, 2.19, 16.709], [9.761, 9.149, 16.942], [5.418, 2.459, 16.117], [8.777, 6.722, 20.756], [7.251, 2.519, 19.886], [7.193, 8.028, 14.829]]}, "structure_after_r2SCAN": {"cell_angstrom": [10.5, 10.5, 30.0], "elements": "O O O Si O Si Si Si Si O O O Si O O Si O O Si O Si O O Si O Si O Si O Si O O O O O Si O O Si O Si O O O O O O Si O O O O O O O Si O Si Si Si Si O Si O O O O O Si O O O O Hf O Hf Hf O O O O O O O O O Hf Hf O O O Hf O Hf O O O O Hf O Hf O O O Hf O Hf Hf O O O O Hf Hf Hf O Hf Hf O Hf O O O Hf Hf Hf O O O Hf O Hf O O O O O O O O Hf O O O O O Ga O Ga O O O O Ga O O Ga O O O Ga O O Ga Ga Ga O O O Ga Ga Ga O Ga", "tags": "101001111001011111000011000010001111110101010010000100011110101101010100221221221222211121211122222122112111212212211112111122121221112121111222111111111111111111111111111111", "positions_angstrom": [[2.783, 5.377, 10.396], [8.64, 5.703, 7.778], [2.321, 9.803, 9.293], [5.654, 4.928, 6.968], [6.681, 10.021, 9.078], [5.958, 0.922, 9.347], [5.227, 4.52, 12.456], [0.884, 7.586, 12.256], [1.59, 4.817, 9.494], [6.353, 4.644, 8.415], [8.553, 8.902, 7.66], [2.969, -0.09, 11.847], [1.719, 0.686, 8.759], [7.82, 1.638, 13.183], [9.781, 7.608, 12.015], [10.122, 0.828, 10.68], [4.555, 0.617, 10.07], [0.194, 0.407, 12.224], [2.967, 1.622, 6.19], [2.766, 3.223, 5.879], [8.082, 9.222, 9.157], [2.188, 3.916, 8.248], [7.919, 8.062, 10.268], [1.694, -0.099, 12.784], [8.873, 7.211, 5.631], [7.969, 4.474, 8.625], [9.904, 9.843, 5.619], [2.728, 4.519, 6.833], [1.118, 6.214, 13.031], [0.227, 0.651, 6.16], [0.451, 7.987, 7.001], [4.494, 1.259, 5.697], [9.294, 2.171, 10.898], [9.287, 10.217, 9.858], [8.462, 4.502, 10.158], [2.658, 8.289, 9.628], [1.041, 1.352, 10.048], [7.245, 7.396, 12.815], [8.563, 2.838, 6.237], [5.404, 9.245, 11.814], [8.208, 5.837, 6.207], [6.801, 1.718, 10.497], [2.876, 1.287, 7.784], [6.535, 3.559, 12.316], [8.455, 3.114, 7.851], [5.592, 3.574, 6.103], [1.335, 8.881, 13.188], [9.53, 8.482, 6.447], [0.432, 0.506, 7.776], [6.58, 5.996, 6.16], [1.726, 0.815, 5.498], [1.566, 7.847, 10.78], [4.114, 5.325, 7.094], [0.811, 6.047, 8.787], [7.326, 1.817, 5.822], [8.302, 8.222, 11.858], [3.672, 6.987, 12.479], [4.56, 0.053, 11.597], [3.896, 6.369, 11.004], [1.43, 6.865, 7.535], [6.628, 1.953, 12.106], [1.761, 5.754, 6.384], [9.59, 3.748, 11.056], [0.559, 4.069, 10.474], [8.563, 4.352, 5.552], [5.231, 5.451, 11.113], [5.712, 1.647, 7.936], [4.096, 7.714, 10.105], [5.797, 2.002, 6.365], [8.348, 9.714, 12.464], [2.737, 7.598, 8.165], [9.898, 2.016, 5.856], [8.366, 2.437, 22.434], [9.84, 9.436, 23.818], [9.306, 0.555, 20.611], [9.841, 2.436, 23.818], [2.002, 7.686, 22.715], [5.351, 8.059, 17.078], [0.635, 4.184, 24.186], [3.115, 5.936, 22.431], [3.136, 2.878, 18.298], [5.836, 5.938, 22.237], [8.694, 0.687, 24.247], [3.443, 4.186, 24.245], [8.364, 5.939, 22.435], [9.404, 1.953, 15.042], [2.53, 3.863, 16.699], [9.002, 5.712, 17.07], [0.635, 7.687, 24.189], [4.462, 5.18, 16.458], [5.835, 9.436, 22.238], [2.113, 2.486, 19.837], [4.996, 4.411, 19.885], [0.909, 7.086, 18.793], [0.589, 2.435, 22.23], [5.883, 0.686, 24.194], [3.117, 2.436, 22.43], [8.695, 7.688, 24.247], [4.589, 2.435, 23.821], [5.979, 2.6, 17.664], [7.252, 0.687, 22.722], [3.442, 0.687, 24.244], [0.256, 2.557, 19.144], [8.446, 7.954, 17.62], [7.254, 4.187, 22.721], [1.769, 3.925, 14.587], [3.652, 5.842, 20.305], [6.763, 7.87, 18.757], [0.586, 9.435, 22.232], [8.109, 4.353, 20.589], [0.587, 5.937, 22.232], [8.696, 4.189, 24.246], [0.205, 9.77, 20.217], [7.25, 7.688, 22.724], [2.004, 4.184, 22.715], [9.045, 0.861, 17.582], [7.152, 0.876, 18.046], [10.054, 2.562, 16.945], [2.217, 4.294, 20.635], [4.586, 9.436, 23.822], [9.905, 5.742, 19.011], [2.204, 7.394, 20.466], [2.676, 5.962, 18.262], [6.675, 4.003, 18.993], [2.003, 0.687, 22.715], [9.84, 5.937, 23.818], [10.122, 7.845, 20.337], [5.884, 4.186, 24.191], [9.549, 4.038, 12.669], [4.587, 5.935, 23.821], [5.838, 2.435, 22.237], [9.168, 0.135, 14.059], [4.895, 7.048, 19.318], [7.112, 5.779, 18.172], [3.442, 7.686, 24.243], [1.824, 0.588, 20.55], [0.634, 0.687, 24.186], [0.632, 9.117, 18.308], [3.882, 2.616, 15.43], [6.593, 9.819, 18.977], [9.195, 2.503, 20.391], [3.114, 9.436, 22.431], [8.363, 9.437, 22.434], [5.882, 7.686, 24.196], [8.564, 3.738, 17.665], [6.074, 0.444, 16.189], [1.846, 0.349, 15.791], [3.189, 9.743, 16.049], [8.395, 3.298, 14.185], [6.727, 3.449, 15.106], [5.245, 1.204, 12.562], [10.632, 7.033, 16.758], [5.457, 5.548, 13.686], [0.336, 4.888, 13.946], [9.424, 4.66, 15.13], [2.063, 1.025, 13.922], [4.933, 9.467, 15.967], [8.478, 9.129, 15.172], [7.479, 7.41, 20.573], [5.599, 8.497, 14.527], [2.979, 2.772, 13.834], [0.201, 10.043, 15.477], [3.894, 3.609, 12.538], [5.974, 5.152, 15.378], [4.291, 6.654, 17.572], [5.267, 7.77, 12.876], [7.424, 6.266, 15.619], [0.674, 4.326, 17.075], [1.467, 1.921, 16.581], [9.906, 8.816, 16.737], [5.569, 2.218, 15.922], [8.96, 6.288, 20.517], [7.41, 2.092, 19.666], [7.317, 7.826, 14.715]]}, "run_times": ["melt and quench of 2 cells with the learned potential PET-MAD, 64 runs (174 atoms): 2,351 to 6,699 s each on 4 vCPUs (AMD EPYC, Intel Xeon).", "r²SCAN relaxation, 128 runs (174 atoms): 99 to 1,350 s each on 16 vCPUs (AMD EPYC, Intel Xeon).", "HSE06 single point, 4 runs (174 atoms): 418 to 975 s each on 16 vCPUs (AMD EPYC, Intel Xeon)."]}